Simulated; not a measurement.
{"formula": "Rb3VOF5", "space_group": "I4mm", "property": "relaxed structure and formation energy", "method": {"name": "r²SCAN+U (U = 1 eV on V)", "program": "dft", "known_error": "On oxides and halides with a U in our tests, it missed measured formation enthalpies by 0.03 eV per atom and volumes by 1% on average. Its competing phases and elements may have used any of our builds. Put on one zero, their energies agreed within 0.13 meV per atom in nine of ten, but about one magnetic run in fifty ended in another state."}, "notes": ["A learned potential took the relaxation's first steps, and DFT finished it. No distortion of lower symmetry was looked for, except any that an order of spins or orbitals brings, so the crystal may be unstable against one.", "The hull is built from a list of measured and predicted phases of these elements, in the same method. Most of those were relaxed by a learned potential and then loosely by DFT, which in a few left the potential's cell as it was.", "The energies of the metals with a U, and of O₂, F₂ and Cl₂, each have a shift that is fitted to measured formation enthalpies.", "In our tests on fluorides of Cr and Co, the method favoured the metal's higher valence by about 0.2 eV per metal atom, which bears on the energy above the hull.", "A label such as Rb1 counts that element's sites, in the structure's order.", "The formation energy is relative to bcc Rb, V's fitted energy, O₂'s fitted energy and F₂'s fitted energy.", "Our list of phases has no other structure of this formula, so none was compared.", "In our tests on five chlorides and bromides, the gap in r²SCAN with a U was up to 1.5 eV too narrow. We have tested no fluoride, whose gap may be several eV too narrow.", "r²SCAN+U can choose the wrong magnetic order, or give one to a crystal that really has none.", "A U can give moments to a compound with one d electron that really has none, as it does the metal SrVO₃, and VO₂, whose ions really pair."], "caution": "Some of these results are doubtful; see the notes after them.", "values": {"formation_energy_eV_per_atom": -2.999, "energy_above_hull_meV_per_atom": 8, "band_gap_eV": 2.35, "gap_is_direct": true, "least_direct_gap_eV": 2.35, "density_g_per_cm3": 3.75, "volume_Å3_per_atom": 18.5, "magnetic_order": "ferromagnetic", "kind_of_order_is_decided_in_this_method": false, "net_moment_μB_per_formula_unit": 1.0, "dimensions_of_bonding": 3, "is_polar": true, "nearest_neighbours_Å": {"V–O": 1.65, "V–F": 1.93, "Rb–F": 2.59}, "neighbours": {"Rb1": "5 F (1 at 2.59 and 4 at 2.61 Å) and 1 O at 2.76 Å [RbF₅O octahedron]", "Rb2": "10 F (4 at 3.06, 2 at 3.21 and 4 at 3.38 Å) and 2 O at 3.26 Å [distorted RbF₁₀O₂ cuboctahedron]", "V": "1 O at 1.65 Å and 5 F (4 at 1.93 and 1 at 2.02 Å) [VOF₅ octahedron, uneven bonds, angles 83 to 97°]", "O": "1 V at 1.65 Å and 5 Rb (1 at 2.76 and 4 at 3.26 Å)", "F1": "1 V at 2.02 Å and 5 Rb (1 at 2.59 and 4 at 3.21 Å)", "F2": "1 V at 1.93 Å and 5 Rb (1 at 2.61, 2 at 3.06 and 2 at 3.38 Å)"}, "shortest_distances_of_other_pairs_Å": {"Rb–Rb": 3.87, "Rb–V": 3.91}, "lowest_mixture_of_other_formulas": [{"formula": "Rb2VOF4", "space_group": "Pna2_1", "share_of_atoms": 0.8, "formation_energy_eV_per_atom": -3.038, "structure_is_by_analogy": true}, {"formula": "RbF", "space_group": "Fm-3m", "share_of_atoms": 0.2, "formation_energy_eV_per_atom": -2.881, "structure_is_from": "the Materials Project"}], "energy_above_that_mixture_meV_per_atom": 8}, "structure": {"cell": {"a": 6.408, "c": 9.013}, "sites": [["Rb", "2a", 0, 0, 0], ["Rb", "4b", 0, 0.5, 0.2399], ["V", "2a", 0, 0, 0.4887], ["O", "2a", 0, 0, 0.3062], ["F", "2a", 0, 0, 0.7125], ["F", "8c", 0.2119, 0.2119, 0.5149]], "relaxed_in": "r²SCAN+U (U = 1 eV on V)", "before_relaxation": {"source": "a calculated one from the Alexandria database", "space_group": "I4mm", "cell": {"a": 6.528, "c": 9.167}, "sites": [["Rb", "2a", 0, 0, 0], ["Rb", "4b", 0, 0.5, 0.2372], ["V", "2a", 0, 0, 0.49], ["O", "2a", 0, 0, 0.3057], ["F", "2a", 0, 0, 0.7121], ["F", "8c", 0.2123, 0.2123, 0.5147]]}}, "notes_on_the_results": {"notes": ["Another state ties with parallel spins, which are shown by convention.", "The lowest orders that were compared lie within 1 meV per magnetic atom of each other, so in this method the crystal would order only below about 10 K, if at all, unless other pairs of spins couple more strongly.", "The relaxed crystal is itself among the listed phases, one from Alexandria.", "The magnetic order is undecided, since the lowest states are too close to rank with confidence.", "The gap depends on the order: in r²SCAN+U and on the same k-points, another state, with opposed spins and no net moment, has a gap that is 0.07 eV wider.", "Occupations of the d shells' natural orbitals, out of 1 for each spin, with U = 1 eV on V: V, majority 0.99, 0.35, 0.27 × 2, 0.21 and minority 0.31, 0.21 × 2, 0.20, 0.09.", "The electrons with a U may settle in several states, and this is the lowest that a search found in this cell.", "The band gap is direct, at the zone-boundary point k = (0.5, 0.5, 0). Both edges of the gap belong to the majority spin. The valence bands are as high at the zone-boundary point k = (0.5, 0.5, 0.5), to within 0.01 eV. Here k is in the reciprocal axes of the conventional cell."]}, "run_times": {"relaxation_and_ground_state": ["The learned potential PET-OMat, first guess at the structure, which DFT may not use (10 atoms): 12 s on 4 vCPUs (AMD EPYC).", "r²SCAN+U single point, 12 runs: from 7 s (10 atoms, 4×4×4 k-mesh, spin-polarised, light settings) to 37 s (10 atoms, 192 k-points, spin-polarised) on 4 vCPUs, summing to 3.7 min.", "r²SCAN+U search for the lowest filling of the orbitals, 2 runs (10 atoms, 16 k-points, spin-polarised, light settings): 6 to 8 s each on 4 vCPUs (Intel Xeon 6975P-C).", "r²SCAN+U relaxation (10 atoms, 75 k-points, spin-polarised, 7 steps): 13 s on 4 vCPUs (AMD EPYC 9R45).", "r²SCAN+U single point with band energies, 3 runs (10 atoms, 192 k-points, spin-polarised): from 20 s (bands at 17 k-points) to 42 s (bands at 15 k-points) on 4 vCPUs, summing to 92 s.", "Together these used 24 vCPU-minutes."]}}